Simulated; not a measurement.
{"formula": "CeCo9Ge4", "space_group": "I4/mcm", "property": "magnetic moments under pressure", "method": {"name": "r²SCAN, from cells of slightly less and more volume with the shape and atoms relaxed, at 0 K", "program": "dft", "known_error": "In our tests of r²SCAN on three strongly magnetic metals, the net moment's fall with pressure was within 12% of the measured one in two of them, but three times too small in YFe₂, and in 29 crystals whose d ln m/d ln V was 1 or more, another meta-GGA found no magnetic order in half, and typically differed by a factor of two in the rest."}, "notes": ["The remaining notes are on the crystal's structure and ground state.", "r²SCAN leaves the 4f electron of trivalent Ce at the Fermi level, which can make an insulator a metal. A partly filled 4f shell has several states in r²SCAN, and a calculation can end in one that is up to 0.1 eV per atom above the lowest. r²SCAN puts the magnetic metals Cr, Fe and Co too low in energy beside many of their compounds, so one that has been made can seem unstable, most of all where that element is among its competing phases.", "r²SCAN can give a metal moments that are too large, or that the real one lacks, and can choose the wrong order."], "caution": "Some of these results are doubtful; see the notes after them.", "structure": {"cell": {"a": 7.881, "c": 11.913}, "sites": [["Ce", "4a", 0, 0, 0.25], ["Co", "4d", 0, 0.5, 0], ["Co", "16k", 0.0623, 0.1978, 0], ["Co", "16l", 0.1188, 0.6188, 0.3243], ["Ge", "16l", 0.1756, 0.6756, 0.129]], "relaxed_in": "r²SCAN", "starting_structure": "a calculated one from the Materials Project"}, "values": {"log_moment_slope_with_log_volume": 1.26, "hydrostatic_bulk_modulus_GPa": 155}, "ground_state": {"method": "r²SCAN", "program": "dft", "energy_above_hull_meV_per_atom": 31, "magnetic_order": "ferromagnetic", "kind_of_order_is_decided_in_this_method": false}, "notes_on_the_results": {"notes": ["With 2% less and more volume (steps of 0.02 in ln V), and the shape and atoms relaxed, in the same magnetic order, the pressure changes by +3.24 and −2.95 GPa, which is a bulk modulus of 155 GPa. Each 1% of volume changes a by 0.32% and c by 0.35%.", "The integral of the spin density's size, which is 1.15 μB per atom, changes by −2.56% when squeezed and by +2.48% when stretched, so d ln m/d ln V is 1.26. The net moment changes by −0.353 and +0.342 μB per formula unit.", "Its elastic constants didn't settle whether the structure is mechanically stable, and these results are for it with its symmetry kept.", "The remaining notes are on the crystal's structure and ground state.", "The magnetic order is undecided, since the lowest states are too close to rank with confidence."]}, "run_times": {"this_property": ["r²SCAN relaxation in a fixed cell, 7 runs (28 atoms, 245 k-points, spin-polarised): from 4.5 min (1 step) to 9.3 min (5 steps) on 16 vCPUs (Intel Xeon), summing to 42 min."]}}